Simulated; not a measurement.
{"title": "On amorphous SiO₂ with 4.1 F per nm², SiHCl(CH₃)₂ hands one Cl to one Si atom, and leaves with one of the surface's halogen atoms", "sort": "barrier of a ligand exchange", "process": "A model of a step in thermal atomic layer etching. Materials and reagents are varied systematically, so this pair needn't be a known or workable etch.", "equation": "F* + SiHCl(CH₃)₂ → Cl* + SiHF(CH₃)₂", "notation": "A star marks what is bound to the surface. Each gas is the one written molecule, though some would condense or form dimers, as those of Al and Ga do strongly.", "surface": "amorphous SiO₂ with 4.1 F per nm². The reacting atom is one of the top Si atoms, chosen for its bonds to F. It starts with 3 O and 1 F as neighbours, of which 1 F is terminal. Only paths that hand the ligand to that atom were searched.", "series": [{"series": "On fluorides and fluorinated surfaces, SiHCl(CH₃)₂ hands one Cl to a metal atom, and leaves with one of the surface's halogen atoms", "what_changes": "the surface", "here": "amorphous SiO₂ with 4.1 F per nm²"}, {"series": "On amorphous SiO₂ with 4.1 F per nm², a reagent hands one Cl to one Si atom, and leaves with one of the surface's halogen atoms", "what_changes": "the reagent", "here": "SiHCl(CH₃)₂"}, {"series": "On amorphous SiO₂ with 4.1 F per nm², a compound of Si hands one Cl to one Si atom, and leaves with one of the surface's halogen atoms", "what_changes": "the ligands that stay", "here": "SiHCl(CH₃)₂"}], "method": {"slab": "The slab was cut from a glass that the learned potential PET-MAD-S 1.6 quenched from the melt, and that r²SCAN+rVV10 relaxed to zero stress. Its lower part is held, and the cut bonds there are capped with H or OH. That potential chose which silanols to condense, and annealed the top, and r²SCAN+rVV10 then chose among several forms. F took the place of every silanol's OH, and one Si bears two. A search with that potential then led to a lower form of its top, which DFT confirmed and relaxed. For this record DFT relaxed all but the 43 held atoms of the slab's 95 (Si₂₉H₆O₅₄F₆), in a periodic cell of 12.05 by 12.04 Å at 91° (1.45 nm²) that is 27.5 Å high.", "dft": "Plane-wave PAW DFT, with a cutoff of 570 eV (around which the plane waves fade out), the Γ point alone, Gaussian smearing of 0.02 eV and a dipole correction. Each gas is one molecule in a box, at the same cutoff. Structures were converged on r²SCAN+rVV10's own forces, to 0.03 eV/Å unless a doubt says otherwise, by our optimiser, in which a learned potential only chooses the next point. Each energy is then a single point with a search for lower electronic states, magnetic ones included. The values in HSE06-D3(BJ), rev-vdW-DF2, RPBE and ωB97M-V are such single points on r²SCAN+rVV10's structures, and not those methods' own minima or saddles. RPBE has no dispersion term, so can put a state that dispersion binds, as it does a large adsorbed molecule, far too high.", "search": "Paths were searched with the potential PET-MAD (PET-MAD-S 1.6, learned from r²SCAN without spin), with D3(BJ) added. From 1 choice of reacting atoms it relaxed 224 poses with the bonds half made, tried to climb from 32 of them to saddles, and drove the bonds from 20 other starts, and found 23 paths, repeats included. 3 of the lowest paths were then tried in DFT. The record gives one that runs downhill from the gas if there is one, and otherwise the lowest, preferring those without side reactions. Each saddle has a negative curvature in DFT, and was followed down on both sides. A lower path, or another reaction altogether, may exist. Any barrier between the gas and the path's start wasn't searched for in DFT. Where a path's products lie above its saddle, it was ranked mostly by their energy in the potential. The potential also searched for deeper bound states, from about 30 starts in which the ligand had already passed. By the potential, none was deep enough for its rise to the products to exceed the path's largest.", "clusters": "A value “on a cluster” is the slab's in ωB97M-V, plus the named method's less ωB97M-V's on C2H10ClFO3Si2, which is cut from each structure around the reacting atoms, with H on its 3 cut bonds. A gas is its own cluster. Those runs are the DFT code's, all-electron and scalar-relativistic, with the functionals in x2c-TZVPPall with added diffuse functions, and with no counterpoise correction. CCSD(T) is on restricted Hartree–Fock orbitals, with a frozen core and frozen natural orbitals, in x2c-TZVPPall, and MP2 adds the step to x2c-QZVPPall with diffuse functions, without extrapolating. Whatever the cluster leaves out, such as most of a molecule's binding by dispersion, stays the hybrid's. As a test of the cut, the change from r²SCAN+rVV10 to ωB97M-V in the barrier differs by 0.01 eV between cluster and slab, or 0% of that value.", "zero_point_terms": "They are harmonic, from the vibrations of 16 atoms at and around the reacting bonds, with all the others held.", "warnings": "The optimiser's points go through the program's interface for dynamics, which can warn of a trajectory's energy whenever the search jumps to an unrelated structure. A real change of electronic state at a given structure shows against its single point, and is then listed as a doubt."}, "known_errors": ["This sort missed our check against the temperatures at which chlorosilanes begin to exchange Cl for F on fluoride powders, which tests only an order. Over 14 cases, the path's highest point over the free reagent in r²SCAN+rVV10 put 16 of 22 like pairs (73%) in the measured order, where the mark was 75% and chance gives 50%. No other reagent or sort of surface was tested. Si(CH₃)₄, which doesn't react, lay above SiCl₄ on 5 of the 5 fluorides that have both values, where the mark was 5 of 6. No single step's measured barrier was found.", "A search with twice the effort and another seed led DFT to a highest saddle or a product over 0.1 eV lower in 8 of 28 repeated cases (by up to 1.19 eV), and to another sort of outcome in 3. On bare oxides alone, it found a lower one in 4 of 7. A finer k-mesh changed 14 cases' energies by 0.003 eV on average (0.4% of their mean size), and by at most 0.01.", "Molecules and crystals passed our check of the changes between like cases, against measured or tabulated enthalpies, which include the vibrations that these energies lack. r²SCAN+rVV10's mean errors, with their shares of the enthalpies' mean size, were 0.17 eV (5%) for 19 sublimations of halides, 0.10 eV (9%) for 13 gaseous dimers and adducts, 0.31 eV (33%) for 9 gas reactions that each exchange two to four F for Cl (half of it from InF₃ alone) and 0.33 eV (35%) for 4 reactions that form gaseous acetylacetonates. In the first two groups its values mostly lie above the enthalpies. On r²SCAN+rVV10's structures the four shares were 4, 8, 50 and 52% in HSE06-D3(BJ); 11, 10, 39 and 46% in rev-vdW-DF2; 43, 42, 41 and 53% in RPBE; 4, 5, 35 and 24% in ωB97M-V.", "Energies are electronic ones, extrapolated to no smearing, with no zero-point, thermal or entropy terms and no spin–orbit coupling. They hold for this slab and coverage, and the slab's size wasn't varied for this case."], "reacting_bonds": {"site_and_mechanism": "Si goes to a terminal F of the same Si atom", "bonds_to_form": ["Cl98–Si75", "Si96–F90"], "bonds_to_break": ["Si96–Cl98"], "bonds_free_to_break_or_stay": ["F90–Si75"]}, "outcome": "One saddle was found on the path.", "values": [{"quantity": "barrier", "definition": "The energy of the saddle less that of the adsorbed complex. The path itself starts 0.09 eV above the latter, and no barrier between those two was calculated.", "eV": {"r²SCAN+rVV10": 1.8, "CCSD(T) on a cluster": 2.02, "HSE06-D3(BJ)": 1.88, "rev-vdW-DF2": 1.72, "RPBE": 1.71, "ωB97M-V": 1.82}, "agreement": "The slab's 4 methods with dispersion span 0.16 eV, or 9% of r²SCAN+rVV10's value.", "zero_point_term_to_add_eV": {"r²SCAN+rVV10": -0.02}}, {"quantity": "saddle's energy from the gas", "definition": "The energy of the saddle less that of the reactants apart. It's negative where the saddle lies below the gas's level.", "eV": {"r²SCAN+rVV10": 1.33, "CCSD(T) on a cluster": 1.52, "HSE06-D3(BJ)": 1.32, "rev-vdW-DF2": 1.32, "RPBE": 2.2, "ωB97M-V": 1.31}, "agreement": "The slab's 4 methods with dispersion agree on the sign, and span 0.02 eV, or 2% of r²SCAN+rVV10's value. RPBE, without dispersion, has the same sign as r²SCAN+rVV10.", "zero_point_term_to_add_eV": {"r²SCAN+rVV10": 0.02}}, {"quantity": "reverse barrier", "definition": "The energy of the saddle less that of the path's end.", "eV": {"r²SCAN+rVV10": 1.51, "CCSD(T) on a cluster": 1.68, "HSE06-D3(BJ)": 1.49, "rev-vdW-DF2": 1.34, "RPBE": 1.13, "ωB97M-V": 1.54}, "agreement": "The slab's 4 methods with dispersion span 0.20 eV, or 13% of r²SCAN+rVV10's value.", "zero_point_term_to_add_eV": {"r²SCAN+rVV10": -0.03}}, {"quantity": "largest rise", "definition": "Each method's own largest rise from one state to a later one, between the reactants and the products, among the states that it calculated. In r²SCAN+rVV10 it's from the adsorbed complex to the saddle.", "eV": {"r²SCAN+rVV10": 1.8, "CCSD(T) on a cluster": 2.02, "HSE06-D3(BJ)": 1.88, "rev-vdW-DF2": 1.72, "RPBE": 2.2, "ωB97M-V": 1.82}, "agreement": "The slab's 4 methods with dispersion span 0.16 eV, or 9% of r²SCAN+rVV10's value.", "zero_point_term_to_add_eV": {"r²SCAN+rVV10": -0.02}}, {"quantity": "adsorption energy", "definition": "The energy of the adsorbed complex less that of the reactants apart. It's negative where the gas binds, before it reacts. Only places near the reacting sites were searched.", "eV": {"r²SCAN+rVV10": -0.47, "CCSD(T) on a cluster": -0.5, "HSE06-D3(BJ)": -0.56, "rev-vdW-DF2": -0.4, "RPBE": 0.49, "ωB97M-V": -0.51}, "agreement": "The slab's 4 methods with dispersion agree on the sign, and span 0.16 eV, or 34% of r²SCAN+rVV10's value. RPBE, without dispersion, has the opposite sign to r²SCAN+rVV10.", "zero_point_term_to_add_eV": {"r²SCAN+rVV10": 0.03}}, {"quantity": "reaction energy", "definition": "The energy of the products apart less that of the reactants apart. It's negative where the step releases energy. The surface after was relaxed from this path's end, and may not be in its lowest form.", "eV": {"r²SCAN+rVV10": 0.18, "CCSD(T) on a cluster": 0.2, "HSE06-D3(BJ)": 0.17, "rev-vdW-DF2": 0.16, "RPBE": 0.19, "ωB97M-V": 0.16}, "agreement": "The slab's 4 methods with dispersion agree on the sign, and span 0.02 eV, or 11% of r²SCAN+rVV10's value. RPBE, without dispersion, has the same sign as r²SCAN+rVV10.", "zero_point_term_to_add_eV": {"r²SCAN+rVV10": -0.02}}, {"quantity": "reaction energy before anything leaves", "definition": "The energy of the path's end less that of the reactants apart.", "eV": {"r²SCAN+rVV10": -0.18, "CCSD(T) on a cluster": -0.15, "HSE06-D3(BJ)": -0.17, "rev-vdW-DF2": -0.02, "RPBE": 1.08, "ωB97M-V": -0.23}, "agreement": "The slab's 4 methods with dispersion agree on the sign, and span 0.21 eV, or 117% of r²SCAN+rVV10's value. RPBE, without dispersion, has the opposite sign to r²SCAN+rVV10.", "zero_point_term_to_add_eV": {"r²SCAN+rVV10": 0.05}}, {"quantity": "desorption energy of what leaves", "definition": "The energy of the products apart less that of the path's end. It includes the surface's relaxation afterwards, and no barrier to it was searched for.", "eV": {"r²SCAN+rVV10": 0.36, "CCSD(T) on a cluster": 0.35, "HSE06-D3(BJ)": 0.34, "rev-vdW-DF2": 0.19, "RPBE": -0.89, "ωB97M-V": 0.39}, "agreement": "The slab's 4 methods with dispersion agree on the sign, and span 0.20 eV, or 56% of r²SCAN+rVV10's value. RPBE, without dispersion, has the opposite sign to r²SCAN+rVV10.", "zero_point_term_to_add_eV": {"r²SCAN+rVV10": -0.07}}], "rate_constants": {"about": "log₁₀ of rates in s⁻¹ over one saddle at one site, by harmonic transition-state theory. Each takes its method's energies, and r²SCAN+rVV10's quantum vibrations of the atoms that the zero-point terms cover, with those under 50 cm⁻¹ raised to that. The spread is that of the methods with dispersion. It isn't the whole error, since tunnelling, other paths, anharmonic motion and the other atoms' entropy are left out. None is given where a barrier is too low for the theory, or from a molecule that the method binds by under 3kT. They haven't been checked against measurements, and aren't rates of growth or etching.", "tables": [{"of": "From the gas over the saddle. It's for a free site and an ideal gas at 1 Torr, and holds while adsorbed molecules mostly desorb again. None is given where they would mostly fill the site.", "rates": [{"celsius": 150, "log10_per_second": {"r²SCAN+rVV10": -16.5, "CCSD(T) on a cluster": -18.8, "HSE06-D3(BJ)": -16.4, "rev-vdW-DF2": -16.4, "RPBE": -26.9, "ωB97M-V": -16.3}, "spread_in_decades": 2.5}, {"celsius": 250, "log10_per_second": {"r²SCAN+rVV10": -13.3, "CCSD(T) on a cluster": -15.2, "HSE06-D3(BJ)": -13.2, "rev-vdW-DF2": -13.2, "RPBE": -21.7, "ωB97M-V": -13.1}, "spread_in_decades": 2.1}, {"celsius": 350, "log10_per_second": {"r²SCAN+rVV10": -11.1, "CCSD(T) on a cluster": -12.7, "HSE06-D3(BJ)": -11.0, "rev-vdW-DF2": -11.0, "RPBE": -18.2, "ωB97M-V": -11.0}, "spread_in_decades": 1.7}]}, {"of": "From the adsorbed complex over the saddle. The molecule can desorb instead, so this doesn't rank gases by how readily they react.", "rates": [{"celsius": 150, "log10_per_second": {"r²SCAN+rVV10": -9.4, "CCSD(T) on a cluster": -12.0, "HSE06-D3(BJ)": -10.3, "rev-vdW-DF2": -8.4, "RPBE": null, "ωB97M-V": -9.7}, "spread_in_decades": 3.6}, {"celsius": 250, "log10_per_second": {"r²SCAN+rVV10": -5.3, "CCSD(T) on a cluster": -7.5, "HSE06-D3(BJ)": -6.1, "rev-vdW-DF2": -4.6, "RPBE": null, "ωB97M-V": -5.6}, "spread_in_decades": 2.9}, {"celsius": 350, "log10_per_second": {"r²SCAN+rVV10": -2.6, "CCSD(T) on a cluster": -4.4, "HSE06-D3(BJ)": -3.2, "rev-vdW-DF2": -1.9, "RPBE": null, "ωB97M-V": -2.8}, "spread_in_decades": 2.5}]}, {"of": "Backwards from the path's end over the saddle. The molecule can desorb instead, so this doesn't rank gases by how readily they react.", "rates": [{"celsius": 150, "log10_per_second": {"r²SCAN+rVV10": -5.1, "CCSD(T) on a cluster": -7.1, "HSE06-D3(BJ)": -4.9, "rev-vdW-DF2": -3.2, "RPBE": null, "ωB97M-V": -5.5}, "spread_in_decades": 3.9}, {"celsius": 250, "log10_per_second": {"r²SCAN+rVV10": -1.7, "CCSD(T) on a cluster": -3.3, "HSE06-D3(BJ)": -1.6, "rev-vdW-DF2": null, "RPBE": null, "ωB97M-V": -2.0}}, {"celsius": 350, "log10_per_second": {"r²SCAN+rVV10": 0.6, "CCSD(T) on a cluster": -0.8, "HSE06-D3(BJ)": 0.7, "rev-vdW-DF2": null, "RPBE": null, "ωB97M-V": 0.3}}]}]}, "states": {"about": "All of these are r²SCAN+rVV10's, unless a key names another method. An atom's number is its place in the cell, and a bonded neighbour is any atom within about 1.3 times the sum of the covalent radii, which at a saddle can be a mere contact. Energies count from the surface before the step, with any arriving gas far away. An imaginary wavenumber is from DFT's curvature along a direction that the optimiser's model gave, so its size is a lower limit. A slab's gap and edges are those of the whole thin slab at its k-points, surface states and underside included, so they aren't the material's own. Where a molecule has no bound empty level, its LUMO is a state of its box. The dipole is the whole cell's, and is positive where its positive end is on top.", "in_order": [{"state": "the surface before the step", "is": "a minimum", "lengths_Å": {"F90–Si75": 1.56}, "bonded_neighbours_Å": {"Si75": "F90 1.56, O89 1.61, O80 1.61, O73 1.61", "F90": "Si75 1.56"}, "bader_charges_e": {"Si75": 3.37, "F90": -0.85}, "gap_eV": {"r²SCAN+rVV10": 6.57, "HSE06-D3(BJ)": 7.71}, "band_edges_from_the_vacuum_eV": {"r²SCAN+rVV10": {"highest_filled": -9.01, "lowest_empty": -2.44}, "HSE06-D3(BJ)": {"highest_filled": -9.99, "lowest_empty": -2.28}}, "dipole_e_Å": -1.03}, {"state": "the arriving gas", "is": "a molecule of SiC₂H₇Cl", "lengths_Å": {"Si96–Cl98": 2.07}, "bonded_neighbours_Å": {"Si96": "H97 1.48, C99 1.86, C103 1.86, Cl98 2.07", "Cl98": "Si96 2.07"}, "bader_charges_e": {"Si96": 2.92, "Cl98": -0.8}, "homo_lumo_gap_eV": {"r²SCAN+rVV10": 7.35, "HSE06-D3(BJ)": 7.63}}, {"state": "the adsorbed complex", "is": "a minimum off the path, the lowest that was found with the gas whole, which may lie at another site", "energy_eV": -0.47, "lengths_Å": {"Si96–Cl98": 2.08, "H102–F94": 2.4, "Cl98–F93": 3.1}, "bonded_neighbours_Å": {"F93": "Si72 1.57", "F94": "Si74 1.57", "Si96": "H97 1.48, C103 1.86, C99 1.86, Cl98 2.08", "Cl98": "Si96 2.08", "H102": "C99 1.09"}, "bader_charges_e": {"F93": -0.86, "F94": -0.86, "Si96": 2.92, "Cl98": -0.79, "H102": 0.02, "sum over the atoms from the gas": 0.03}, "gap_eV": {"r²SCAN+rVV10": 5.37, "HSE06-D3(BJ)": 6.16}, "dipole_e_Å": -0.96}, {"state": "the path's start", "is": "a minimum", "energy_eV": -0.38, "lengths_Å": {"Cl98–Si75": 3.79, "Si96–F90": 4.04, "Si96–Cl98": 2.08, "F90–Si75": 1.57}}, {"state": "the saddle", "is": "a saddle", "energy_eV": 1.33, "lengths_Å": {"Cl98–Si75": 2.17, "Si96–F90": 2.0, "Si96–Cl98": 2.44, "F90–Si75": 1.83}, "angles_deg": {"Si96–Cl98–Si75": 92, "F90–Si75–Cl98": 78, "Cl98–Si96–F90": 69, "Si75–F90–Si96": 120}, "imaginary_wavenumber_per_cm": 162, "bonded_neighbours_Å": {"Si75": "O89 1.63, O73 1.64, O80 1.67, F90 1.83, Cl98 2.17", "F90": "Si75 1.83, Si96 2.00", "Si96": "H97 1.49, C99 1.84, C103 1.85, F90 2.00, Cl98 2.44", "Cl98": "Si75 2.17, Si96 2.44"}, "bader_charges_e": {"Si75": 3.32, "F90": -0.89, "Si96": 2.9, "Cl98": -0.74}, "gap_eV": {"r²SCAN+rVV10": 5.79, "HSE06-D3(BJ)": 6.6}, "dipole_e_Å": -0.7}, {"state": "the path's end", "is": "a minimum", "energy_eV": -0.18, "lengths_Å": {"Cl98–Si75": 2.02, "Si96–F90": 1.63, "Si96–Cl98": 3.53, "F90–Si75": 3.24}, "bonded_neighbours_Å": {"Si75": "O73 1.61, O89 1.61, O80 1.62, Cl98 2.02", "F90": "Si96 1.63", "Si96": "H97 1.48, F90 1.63, C99 1.84, C103 1.85", "Cl98": "Si75 2.02"}, "bader_charges_e": {"Si75": 3.31, "F90": -0.89, "Si96": 3.02, "Cl98": -0.78}, "gap_eV": {"r²SCAN+rVV10": 5.64, "HSE06-D3(BJ)": 6.47}, "dipole_e_Å": -0.83}, {"state": "the surface after the step", "is": "a minimum", "lengths_Å": {"Cl98–Si75": 2.01}, "bonded_neighbours_Å": {"Si75": "O89 1.61, O80 1.62, O73 1.62, Cl98 2.01", "Cl98": "Si75 2.01"}, "bader_charges_e": {"Si75": 3.3, "Cl98": -0.77}, "gap_eV": {"r²SCAN+rVV10": 6.57, "HSE06-D3(BJ)": 7.49}, "band_edges_from_the_vacuum_eV": {"r²SCAN+rVV10": {"highest_filled": -8.92, "lowest_empty": -2.36}, "HSE06-D3(BJ)": {"highest_filled": -9.68, "lowest_empty": -2.19}}, "dipole_e_Å": -0.96}, {"state": "the leaving gas", "is": "a molecule of SiC₂H₇F", "lengths_Å": {"Si96–F90": 1.61}, "bonded_neighbours_Å": {"F90": "Si96 1.61", "Si96": "H97 1.49, F90 1.61, C99 1.85, C103 1.85"}, "bader_charges_e": {"F90": -0.88, "Si96": 3.03}, "homo_lumo_gap_eV": {"r²SCAN+rVV10": 7.66, "HSE06-D3(BJ)": 8.0}}]}, "structures": {"about": "Positions in Å of the reacting groups and the atoms that hold them, with the vacuum along +z. The minima and saddles are r²SCAN+rVV10's. The slab is periodic in its plane, so two bonded atoms may be printed a cell apart.", "the path's start": "O73 2.71 8.70 15.10; Si75 1.76 7.46 15.52; O80 0.31 8.01 15.95; O89 1.61 6.42 14.31; F90 2.41 6.74 16.74; Si96 1.89 2.76 17.20; H97 1.27 2.20 18.43; Cl98 0.45 4.00 16.36; C99 3.40 3.75 17.59; H100 3.84 4.16 16.68; H101 3.18 4.58 18.25; H102 4.15 3.11 18.07; C103 2.24 1.42 15.96; H104 2.63 1.87 15.04; H105 2.98 0.72 16.34; H106 1.33 0.86 15.71", "the saddle": "O73 2.76 8.66 15.17; Si75 1.90 7.31 15.49; O80 0.47 8.03 15.96; O89 1.30 6.41 14.28; F90 3.45 6.35 15.32; Si96 3.89 4.94 16.66; H97 3.65 4.29 17.99; Cl98 2.06 6.35 17.43; C99 5.61 5.62 16.75; H100 6.01 5.83 15.76; H101 5.62 6.55 17.32; H102 6.24 4.90 17.26; C103 3.42 3.67 15.40; H104 3.82 3.90 14.41; H105 3.78 2.69 15.72; H106 2.33 3.60 15.31", "the path's end": "O73 2.82 8.52 15.23; Si75 1.69 7.43 15.58; O80 0.30 8.16 15.92; O89 1.46 6.41 14.35; F90 4.51 6.31 14.45; Si96 5.18 5.49 15.69; H97 4.87 6.24 16.93; Cl98 2.13 6.38 17.24; C99 7.01 5.53 15.48; H100 7.35 4.98 14.60; H101 7.32 6.57 15.40; H102 7.50 5.10 16.36; C103 4.27 3.87 15.63; H104 4.48 3.35 14.70; H105 4.52 3.21 16.46; H106 3.20 4.08 15.66"}, "notes_on_the_results": {"doubts": ["This is one patch of 1.5 nm² of one glass, whose sites differ from each other and from other patches'. It has strained small rings, and hollows about 5 Å deep. Its highest filled level lies at its back."]}, "run_times": ["search for a molecule's low forms with the learned potential OrbMol-v2, 2 runs (11 atoms): 16 s each on 8 vCPUs (AMD EPYC).", "search for the step's paths with the learned potential PET-MAD and D3(BJ) (106 atoms): 2,695 s on 16 vCPUs (AMD EPYC).", "r²SCAN+rVV10 relaxation, with the learned potential PET-MAD choosing the steps, 8 runs (95 to 106 atoms): 51 to 245 s each on 16 vCPUs (AMD EPYC, Intel Xeon).", "r²SCAN+rVV10 single point, with a search for lower electronic states, 11 runs (95 to 106 atoms): 45 to 220 s each on 16 vCPUs (AMD EPYC, Intel Xeon).", "r²SCAN+rVV10 relaxation of a molecule in the DFT code, with the learned potential PET-MAD choosing the steps, 3 runs (11 atoms): 23 to 28 s each on 8 vCPUs (AMD EPYC).", "r²SCAN+rVV10 single point of a molecule in the DFT code, with a search for lower electronic states, 5 runs (11 atoms): 29 to 105 s each on 8 vCPUs (AMD EPYC, Intel Xeon).", "r²SCAN+rVV10 search for saddles and their ends in the DFT code, with the learned potential PET-MAD choosing the steps (106 atoms): 681 s on 16 vCPUs (AMD EPYC).", "rev-vdW-DF2 single point of a molecule in the DFT code, with a search for lower electronic states, 4 runs (11 atoms): 20 to 28 s each on 8 vCPUs (AMD EPYC).", "RPBE single point of a molecule in the DFT code, with a search for lower electronic states, 4 runs (11 atoms): 12 to 15 s each on 8 vCPUs (AMD EPYC).", "HSE06-D3(BJ) single point of a molecule in the DFT code, with a search for lower electronic states, 4 runs (11 atoms): 26 to 35 s each on 8 vCPUs (AMD EPYC).", "ωB97M-V single point of a molecule in the DFT code, with a search for lower electronic states, 2 runs (11 atoms): 77 to 90 s each on 8 vCPUs (AMD EPYC).", "rev-vdW-DF2 single point, with a search for lower electronic states, 3 runs (95 atoms): 32 to 65 s each on 16 vCPUs (AMD EPYC).", "RPBE single point, with a search for lower electronic states, 3 runs (95 atoms): 28 to 64 s each on 16 vCPUs (AMD EPYC, Intel Xeon).", "HSE06-D3(BJ) single point, with a search for lower electronic states, 2 runs (95 atoms): 13 s each on one H200.", "ωB97M-V single point, with a search for lower electronic states, 2 runs (95 atoms): 22 to 24 s each on one H200.", "rev-vdW-DF2 single points on 4 structures in the DFT code, with a search for lower electronic states (106 atoms): 146 s on 16 vCPUs (AMD EPYC).", "RPBE single points on 4 structures in the DFT code, with a search for lower electronic states (106 atoms): 140 s on 16 vCPUs (Intel Xeon).", "HSE06-D3(BJ) single points on 4 structures in the DFT code, with a search for lower electronic states (106 atoms): 66 s on one H100.", "ωB97M-V single points on 4 structures in the DFT code, with a search for lower electronic states (106 atoms): 107 s on one H100.", "r²SCAN+rVV10 force constants by finite differences in the DFT code, 5 runs (95 to 106 atoms): 213 to 1,411 s each on 16 vCPUs (AMD EPYC, Intel Xeon).", "r²SCAN+rVV10 force constants by finite differences in the DFT code, 2 runs (11 atoms): 236 to 246 s each on 8 vCPUs (AMD EPYC).", "search for bound states with the learned potential PET-MAD and D3(BJ) (106 atoms): 288 s on 16 vCPUs (AMD EPYC).", "search for low forms with the learned potential PET-MAD and D3(BJ) (95 atoms): 920 s on 16 vCPUs (Intel Xeon).", "HSE06-D3(BJ) single point, with a search for lower electronic states (95 atoms): 477 s on 16 vCPUs (Intel Xeon).", "ωB97M-V single point, with a search for lower electronic states (95 atoms): 462 s on 16 vCPUs (AMD EPYC).", "r²SCAN+rVV10 relaxation of a molecule in the DFT code, with the learned potential OrbMol-v2 choosing the steps, 2 runs (11 atoms): 19 to 21 s each on 16 vCPUs (AMD EPYC).", "a run of the DFT code that needed more memory, 2 runs (11 atoms): 24 to 42 s each on 8 vCPUs (AMD EPYC).", "ωB97M-V single point of a molecule in the DFT code, with a search for lower electronic states (11 atoms): 19 s on one H100.", "ωB97M-V single point of a molecule in the DFT code, with a search for lower electronic states (11 atoms): 17 s on one H200.", "single points of a molecule or a capped cluster in HSE06-D3(BJ), ωB97M-V, r²SCAN+rVV10, in a triple-zeta basis, in the DFT code, 7 runs (8 to 19 atoms): 7 to 42 s each on 8 vCPUs (AMD EPYC 9755, Intel Xeon).", "CCSD(T) of a molecule or a capped cluster in a triple-zeta basis, with MP2 in a quadruple-zeta one, in the DFT code, 4 runs (8 to 11 atoms): 15 to 74 s each on 8 vCPUs (AMD EPYC, Intel Xeon).", "CCSD(T) of a molecule or a capped cluster in a triple-zeta basis, with MP2 in a quadruple-zeta one, in the DFT code, 3 runs (19 atoms): 101 to 211 s each on 16 vCPUs (Intel Xeon)."]}